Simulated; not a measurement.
{"formula": "PuBr3", "space_group": "C2/m", "property": "magnetic ordering temperature, exchange couplings and magnons", "method": {"name": "r²SCAN+rVV10 fit to collinear orders' energies, with a classical Monte Carlo", "program": "The DFT code and UppASD 6.0.2", "known_error": "Our tests had too few crystals with such spins to give its error."}, "notes": ["These values belong to the calculated collinear order, which may well not be the real one, and another order would have others.", "The couplings are from the energies of collinear orders, with the relaxed crystal held. 24 runs were made, in cells of up to 32 atoms. The k-meshes have 24 to 96 points.", "The Curie–Weiss temperature is much rougher than an ordering temperature, and can have the wrong sign where couplings compete.", "With the same couplings, quantum spins S would have mean-field and Curie–Weiss temperatures (S + 1)/S times as large as these classical ones.", "The remaining notes are on the crystal's structure and ground state.", "A partly filled 5f shell has several states in r²SCAN, and a calculation can end in one that is up to 0.1 eV per atom above the lowest, with another gap and another ranking of the magnetic orders.", "r²SCAN puts the filled 5f levels of plutonium too high and the empty ones too low, so the real gap may be much wider than r²SCAN's, as it was by 1.5 to 2 eV in our tests of three dioxides.", "The ground state's two gaps alone don't show whether spin–orbit coupling has inverted the bands.", "r²SCAN+rVV10 can choose the wrong magnetic order, or give one to a crystal that really has none."], "caution": "Some of these results are doubtful; see the notes after them.", "values": {"curie_temperature_K": null}, "structure": {"cell": {"a": 12.681, "b": 4.083, "c": 9.132, "beta": 90.47}, "sites": [["Pu", "4i", 0.2405, 0, 0.2483], ["Br", "4i", 0.1454, 0, 0.5661], ["Br", "4i", 0.1461, 0, 0.9335], ["Br", "4i", 0.4211, 0, 0.7497]], "relaxed_in": "r²SCAN+rVV10", "starting_structure": "a calculated one from the Materials Project"}, "ground_state": {"method": "r²SCAN+rVV10", "program": "dft", "energy_above_hull_meV_per_atom": 0, "magnetic_order": "ferromagnetic", "kind_of_order_is_decided_in_this_method": false}, "notes_on_the_results": {"notes": ["The fit is too poor for any of the figures below to be given as a value. Such a misfit comes from couplings of more than two spins, from orbitals that are filled differently in different orders, or from longer couplings than could be fitted.", "They are fitted to E = −Σ J e·e over pairs of unit vectors, so a positive J favours parallel spins. There are 7 couplings, out to 7.7 Å, which take in those of longer bonds. Of the couplings, 4 are too small to tell from none, and taken as none. The fit misses the energies by 9.3 meV per spin, where those energies span 67 meV per spin. The spins are Pu 5.0 μB, by the orders' net moments. Spin–orbit coupling is left out, and the functional describes the f moments of Pu badly, so what follows may be far from the truth.", "The chief couplings in meV, each with the first atom's number of such neighbours: Pu–Pu −13.2 (2 at 4.08 Å), +10.9 (2 at 4.98 Å), +13.2 (2 at 5.03 Å).", "All of one atom's couplings add up to: Pu +21.8 meV.", "Cooled in UppASD, the model ends in a spiral or canted state, 7.8 meV per spin below this order. That gain is 41.9% of the cooled state's energy. In that state the Pu–Pu pairs at 4.08 Å that are parallel in this order have a mean cosine of −0.60, and the Pu–Pu pairs at 5.03 Å that are parallel in this order have a mean cosine of +0.45. The gain is under twice what the fit misses its own energies by, so it doesn't show which state is really lower.", "In a classical Monte Carlo (UppASD) the cooled state orders at 45 K, against 145 K in mean field. That state isn't the collinear order that was calculated. In one direction its order has next to no stiffness, since its layers or chains are hardly coupled or since couplings cancel, and a lone layer or chain of such spins never quite orders. So the Monte Carlo's figure is only an estimate: the temperature at which the order spreads across the finite sample that was simulated, or across one of its layers. Whether and where the real crystal orders would depend on its anisotropy and on quantum fluctuations, which are left out. The Curie–Weiss temperature is +84 K.", "The remaining notes are on the crystal's structure and ground state.", "The ground state's moments on plutonium are the spins alone, without the orbital moments that spin–orbit coupling brings. The real moments on plutonium, and their order, may be quite different, or they may vanish.", "The magnetic order is undecided, since the lowest states are too close to rank with confidence.", "The gap depends on the order: in r²SCAN+rVV10 and on the same k-points, another state, with opposed spins and no net moment, has a gap that is 0.05 eV wider."]}, "run_times": {"this_property": ["r²SCAN+rVV10 single point, 2 runs (8 atoms, 96 k-points, spin-polarised): 1.8 to 2.6 min each on 4 vCPUs (AMD EPYC).", "r²SCAN+rVV10 single point, 22 runs (spin-polarised): from 47 s (16 atoms, 48 k-points) to 25 min (32 atoms, 24 k-points) on 16 vCPUs (AMD EPYC), summing to 2.9 h.", "UppASD, classical Heisenberg Monte Carlo temperature scan with the model's ground state (2 spins and 6 couplings per cell, supercells of some thousands of spins): 37 s on 16 vCPUs (AMD EPYC).", "Together these used 47 vCPU-hours."]}}